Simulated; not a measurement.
{"reaction": "[SnCl₂(H₂O)₄]²⁺ + 2 e⁻ ⇌ [SnCl₂(H₂O)] + 3 H₂O", "what": "Reduction of Sn(IV) with 2 × chloride, at a net charge of +2, to Sn(II), with no proton", "ligand": {"name": "chloride", "as_a_neutral_molecule": "HCl", "SMILES_without_its_movable_protons,_and_with_its_donors_numbered": "[Cl-:1]"}, "about": "An equilibrium in water at 25 °C and infinite dilution, of the sort that decides what wet etches, cleans and polishes dissolve and keep in solution. A complex here has one central atom, and is given in its lowest form found, with whatever number of bound waters that has. Ions and ligands are crossed to fill series, so many of these species would really precipitate, polymerise or react further, or form too slowly to be seen, and none of that is considered.", "series": ["Reduction of M(IV) with 2 × chloride, at a net charge of +2, to M(II), with no proton", "Reduction of Sn(IV) with 2 × L, at a net charge of +2, to Sn(II), with no proton", "Reduction of Sn(IV) with n × chloride, at a net charge of +2, to Sn(II), with no proton", "Reduction of Sn(IV) with 2 × chloride, at a net charge of q, to Sn(II), with no proton"], "method": {"solvent": "There are two models of the water, both inside a continuum. The fuller one gives each solute 12 explicit outer waters, beyond any that are bound to its centre. The other has no outer waters. The continuum has no hydrogen bonds, and hydrates small or highly charged ions too weakly, so without outer waters a reaction that neutralises charge is often too favourable by many powers of ten.", "structures": "The learned potential OrbMol-v2, with a cheap continuum and corrections from DFT, searched the number of bound waters, the donors, the protons' places, the shape and the conformation. The lowest forms were then relaxed in B3LYP-D4 by PySCF, in C-PCM water with SMD's radii, with def2-SVP on H to F, def2-TZVP on heavier atoms (less the main groups' f functions), and diffuse functions on N, chalcogens and halogens. They were ranked by their free energy in ωB97M-V, the main method, less 8 kJ/mol for each bound water, which is our estimate of its gain from outer waters. The lowest was given outer waters, as were any close second and any likely form with one or two more bound waters, which may last only among outer ones. The lowest of those was then taken, by that method and the potential's vibrations, or by DFT's own where those were in doubt. It's used in every method. The model with no outer waters uses the form from which that cluster was begun, which needn't be its own lowest. Except under its clusters, a species is described below as it is with no outer waters.", "outer_waters": "The learned potential searched about 250 arrangements of the outer waters on that form, and B3LYP-D4 relaxed the whole of the likeliest cluster in which the solute keeps its protons and ligands. Its vibrations are from one-sided differences of DFT's forces, less the potential's estimate of their anharmonic error. A solute X has the chemical potential of X(H₂O)₁₂, less that of (H₂O)₁₂ at a twelfth of the liquid's concentration. One minimum so stands for the liquid's many arrangements. Bound waters may come off as it relaxes, which leaves more than 12 outer ones, and those further ones are subtracted at water's own chemical potential. The solute's conformation isn't searched again among the waters, so it may keep an inner hydrogen bond that they would really open. A free ligand, or an ion with only water's ligands, usually has the mean of two or three independent searches. Any CCSD(T) value with outer waters is ωB97M-V's, plus what CCSD(T) changes in the reaction without them, in which each proton is for this counted as H₃O⁺ less H₂O. There is none if a species has another form among the waters.", "free_energies": "All methods share the terms for nuclear motion: a rigid rotor with B3LYP-D4's unscaled harmonic vibrations, from differences of its forces, with Grimme's free-rotor entropy for modes under about 100 cm⁻¹. Small imaginary wavenumbers, which waters' nearly free turns often give, count as real. The terms include the spin's multiplicity and the symmetry number, which for a complex and its clusters is that of its donors on the nearest ideal polyhedron, halved if it's chiral and its ligand isn't. A linear complex has the whole molecule's, if that is larger. Other forms, conformers and orbital degeneracy aren't counted. Solutes are at 1 mol/L, and water is the pure liquid.", "energies": "Final energies are single points by PySCF, in the def2-TZVPD basis with density fitting, in SMD's continuum of water at 25 °C, with SMD18's radii for Br and I and at least 2 Å for each metal. Elements past Kr have def2's scalar-relativistic core potentials, and there is no other relativity, no spin–orbit coupling and no counterpoise correction. The second continuum is C-PCM, with 1.2 times the van der Waals radii (1.32 Å for H, and at least 2.4 Å for metals) and no surface tensions. The values in a vacuum are on the same structures. There most ions with two or more negative charges don't bind their last electrons, which only the basis holds in. CCSD(T) is a composite estimate of its basis limit in a vacuum, with ωB97M-V's solvation energy added: Hartree–Fock in quadruple zeta, MP2's correlation extrapolated from triple and quadruple zeta (both by PySCF), and Psi4's DLPNO-CCSD(T) less its local MP2 in triple zeta, with its normal cut-offs, but for a tight one on pairs and looser ones on triples. The bases are jun-cc-pV(n+d)Z for H, B to F and Al to Cl, cc-pwCVnZ for the d block, and aug-cc-pwCVnZ less its highest diffuse shell for the heavier p block, with core potentials from Cu on. The d block's outer cores and the heavier p block's d shells are correlated, and other cores are frozen. On 14 small reactions of ours, the local approximation was 0.014 eV (0.6% of their mean size) from canonical CCSD(T) on average, and at most 0.04 eV (3%), and bound every complex a little too weakly.", "water": "With outer waters, a water molecule's chemical potential is the step from (H₂O)₁₂ to (H₂O)₁₃, by the means of about 16 searches of each. Without them, it's that of one molecule in the continuum, at 55.34 mol/L.", "protons": "With outer waters, the proton's chemical potential is calculated, as the step from (H₂O)₁₂ to H⁺(H₂O)₁₂. Without them it isn't calculated: its hydration free energy is −1112.5 kJ/mol, which Tissandier and colleagues derived from measurements (as given by Kelly, Cramer and Truhlar, J. Phys. Chem. B 111, 408).", "electrons": "The electron is at the standard hydrogen electrode, with H₂ gas at 1 bar calculated in the same method.", "properties": "Charges, spins and Wiberg's bond orders are of ωB97M-V's orbitals in SMD, in intrinsic atomic orbitals that are built on the free atoms' Hartree–Fock orbitals. The frontier levels are that calculation's too, where the lowest empty one is often a diffuse state, and the dipole is about the centre of mass.", "tests": "Of 464 species that were searched again with twice the starts, 13 came out over 14 kJ/mol lower with outer waters, which is 2.5 powers of ten in a constant, and 13 as much higher. The largest fall was 25 kJ/mol. Of 925 searches of outer waters on ions that had several, 1 ended over 25 kJ/mol above their middle one, or the lower of two. Such a stray is left out, but wouldn't be noticed in a complex with a ligand, which nearly always has only one. In 189 reactions with no outer waters, ωB97M-V/def2-QZVPPD was 2.9 kJ/mol from the main method on average (4.2% of their free energies' mean size). In 189 reactions with no outer waters, ωB97M-V by Psi4 was 0.9 kJ/mol from the main method on average (1.3% of their free energies' mean size).", "runs": "The runs below include those on rival forms, whose warnings needn't apply to the forms that are used."}, "results": [{"model": "with 12 outer waters", "equation": "[SnCl₂(H₂O)₄]²⁺ + 2 e⁻ ⇌ [SnCl₂(H₂O)] + 3 H₂O", "known_error": "Against 76 potentials that were measured, or follow from measured constants, ωB97M-V's values with 12 outer waters were 0.20 V off on average (34% of their mean size), with a mean error of +0.12. The other methods' average misses were: PBE0-D3(BJ) 0.19, r²SCAN-D4 0.31, CCSD(T) 0.08 (on 12). Between like-charged cases that differ only in the ion or the ligand, the 104 changes were off by 35% of their measured mean size, and 96% of the 83 of 0.2 V or more had the right sign. Within one oxidation state, the 46 changes were off by 14% of their measured mean size, and 100% of the 35 of 0.2 V or more had the right sign. The check of ωB97M-V, whose marks were 0.3 V, 50% and 85%, was passed. For the 4 with this ion, the mean error was −0.08. For the 6 with this ligand, the mean error was +0.02, with a standard deviation of 0.19. Too few have this case's charges to give an error for those.", "scatter": "Independent searches of one solute's outer waters scatter by about 6 kJ/mol, which here is a standard deviation of about 0.04 in the value.", "standard potential against the hydrogen electrode, in V": {"ωB97M-V": 0.17, "PBE0-D3(BJ)": 0.37, "r²SCAN-D4": 0.18, "CCSD(T)": 0.16}, "agreement": "The 4 methods agree in sign, and span 0.21, or 124% of ωB97M-V's value. They share the structures and the model of the water, whose errors aren't in that spread."}, {"model": "with no outer waters", "equation": "[SnCl₂(H₂O)₄]²⁺ + 2 e⁻ ⇌ [SnCl₂(H₂O)] + 3 H₂O", "known_error": "Against 76 potentials that were measured, or follow from measured constants, ωB97M-V's values with no outer waters were 0.47 V off on average (83% of their mean size), with a mean error of +0.43. The other methods' average misses were: PBE0-D3(BJ) 0.36, r²SCAN-D4 0.27, LC-ωPBE-D3(BJ) 0.44, CCSD(T) 0.29 (on 12). Between like-charged cases that differ only in the ion or the ligand, the 104 changes were off by 29% of their measured mean size, and 99% of the 83 of 0.2 V or more had the right sign. Within one oxidation state, the 46 changes were off by 18% of their measured mean size, and 100% of the 35 of 0.2 V or more had the right sign. The check of ωB97M-V, whose marks were 0.3 V, 50% and 85%, was missed. For the 4 with this ion, the mean error was +0.70. For the 6 with this ligand, the mean error was +0.51, with a standard deviation of 0.38. Too few have this case's charges to give an error for those.", "standard potential against the hydrogen electrode, in V": {"ωB97M-V": 0.98, "PBE0-D3(BJ)": 0.91, "r²SCAN-D4": 0.81, "LC-ωPBE-D3(BJ)": 0.73, "CCSD(T)": 0.88}, "agreement": "The 5 methods agree in sign, and span 0.25, or 26% of ωB97M-V's value. They share the structures and the model of the water, whose errors aren't in that spread.", "in_another_continuum": {"ωB97M-V in C-PCM": 1.28}}], "free_energy's_parts_kJ_per_mol, with H₂ as the reductant": {"ωB97M-V energy in a vacuum": 1301.7, "ωB97M-V SMD solvation": 880.0, "the protons' cited hydration": -2225.1, "B3LYP-D4 nuclear motion, with spin and symmetry": -146.5, "total with no outer waters": -189.8, "ωB97M-V change to the model with outer waters": 157.3, "total with 12 outer waters": -32.5}, "species": [{"species": "[SnCl₂(H₂O)₄]²⁺", "spin": "singlet", "coordination_number": 6, "shape": "octahedral", "opposite_each_other": ["Cl and H₂O", "Cl and H₂O", "H₂O and H₂O"], "bonds_to_the_centre": [{"donor": "Cl", "B3LYP-D4_lengths_Å": [2.353, 2.353], "ωB97M-V_bond_orders": [0.8, 0.8]}, {"donor": "H₂O", "B3LYP-D4_lengths_Å": [2.156, 2.165, 2.17, 2.174], "ωB97M-V_bond_orders": [0.38, 0.37, 0.36, 0.36]}], "ωB97M-V_charges_e": {"Sn": 1.76, "Cl, on average": -0.39, "H₂O, on average": 0.25}, "most_positive_proton": {"on": "O", "ωB97M-V_charge_e": 0.467, "B3LYP-D4_bond_length_Å": 0.978}, "ωB97M-V_levels_eV": {"highest filled": -11.581, "lowest empty": -1.112}, "ωB97M-V_dipole_D": 18.93, "ωB97M-V_SMD_solvation_energy_kJ_per_mol": -1057.0, "CCSD_T1_diagnostic": 0.0119, "B3LYP-D4_zero_point_energy_kJ_per_mol": 275.4, "symmetry_number": 2, "searched": {"relaxations by the learned potential": 264, "constitutions ranked by DFT": 12, "forms that DFT began to relax": 7}, "other_forms": [{"form": "[SnCl₂(H₂O)₅]²⁺", "spin": "singlet", "shape": "pentagonal bipyramidal", "donors": {"Cl": 2, "H₂O": 5}, "free_energy_above_it_with_no_outer_waters_kJ_per_mol": {"ωB97M-V": 11.2, "PBE0-D3(BJ)": 16.1, "r²SCAN-D4": 9.3, "LC-ωPBE-D3(BJ)": 18.5}}], "B3LYP-D4_harmonic_wavenumbers_cm⁻¹": "87 95 108 127 135 146 156 183 192 197 208 223 238 320 340 370 384 399 407 528 571 584 614 785 814 860 902 1595 1611 1628 1631 3662 3664 3666 3673 3732 3734 3740 3743", "B3LYP-D4_atoms_Å": "Sn 0.000 0.000 0.000; Cl 2.140 -0.587 -0.782; Cl -1.123 -2.050 -0.270; O 0.596 2.050 0.410; O 0.496 -0.361 2.076; O -0.646 0.794 -1.898; O -1.864 0.835 0.733; H 0.880 2.607 -0.341; H -0.235 -0.265 2.718; H -0.143 1.542 -2.275; H -2.364 0.328 1.402; H -1.594 1.021 -1.977; H 1.265 0.111 2.454; H -1.827 1.759 1.047; H 1.235 2.192 1.136", "forms_compared_with_outer_waters": {"about": "Each is from its own search, and as DFT left it. Their free energies are by ωB97M-V and the learned potential's vibrations, and are unsure by about 10 kJ/mol. ", "forms": [{"form": "[SnCl₂(H₂O)₄]²⁺", "spin": "singlet", "shape": "octahedral", "donors": {"Cl": 2, "H₂O": 4}, "free_energy_kJ_per_mol": 0}, {"form": "[SnCl₂(H₂O)₅]²⁺", "spin": "singlet", "shape": "pentagonal bipyramidal", "donors": {"Cl": 2, "H₂O": 5}, "free_energy_kJ_per_mol": 20}]}, "its_clusters_with_outer_waters": [{"hydrogen_bonds_given_to_the_outer_waters": 8, "hydrogen_bonds_taken_from_them": 0, "ωB97M-V_charge_on_them_e": 0.89, "B3LYP-D4_bonds_to_the_centre_Å": {"Cl": [2.387, 2.395], "H₂O": [2.108, 2.132, 2.135, 2.164]}, "ωB97M-V_chemical_potential_less_that_with_no_outer_waters_kJ_per_mol": -110.1}], "the_first_cluster's_B3LYP-D4_atoms_Å": "Sn 0.000 0.000 0.000; Cl 2.209 -0.906 0.183; Cl -1.211 -2.047 0.199; O 0.892 1.962 -0.194; O -0.097 0.390 2.069; O 0.081 -0.150 -2.126; O -1.818 1.082 -0.286; H 1.259 2.114 -1.115; H -1.040 0.515 2.453; H 0.659 0.560 -2.532; H -2.678 0.757 0.146; H -0.832 -0.136 -2.601; H 0.440 1.192 2.404; H -1.720 2.062 -0.068; H 0.236 2.700 0.004; O -4.026 0.343 0.859; H -4.728 0.997 0.718; H -4.380 -0.523 0.506; O 1.050 2.488 3.055; H 0.209 3.000 3.135; H 1.580 2.967 2.399; O 1.706 1.866 -2.710; H 1.502 2.553 -3.364; H 2.663 1.621 -2.832; O -4.964 -1.939 -0.165; H -4.446 -2.158 -0.975; H -4.839 -2.698 0.426; O -2.939 -0.490 5.370; H -3.844 -0.375 5.701; H -2.828 -1.452 5.295; O -2.434 0.834 3.046; H -3.109 0.597 2.368; H -2.655 0.335 3.872; O -1.904 5.755 -0.985; H -1.197 6.124 -1.538; H -2.637 5.596 -1.601; O -2.187 -0.171 -3.317; H -2.681 -0.979 -3.031; H -2.718 0.576 -3.000; O -1.526 3.424 3.040; H -1.989 4.052 3.614; H -1.982 2.553 3.144; O 4.267 1.070 -2.907; H 4.691 1.217 -3.768; H 4.845 1.520 -2.270; O -1.141 3.518 0.353; H -1.321 3.647 1.316; H -1.420 4.334 -0.134; O -3.489 -2.448 -2.478; H -4.026 -2.853 -3.179; H -2.806 -3.109 -2.277"}, {"species": "[SnCl₂(H₂O)]", "spin": "singlet", "coordination_number": 3, "shape": "trigonal pyramidal", "bonds_to_the_centre": [{"donor": "Cl", "B3LYP-D4_lengths_Å": [2.513, 2.518], "ωB97M-V_bond_orders": [0.7, 0.7]}, {"donor": "H₂O", "B3LYP-D4_lengths_Å": [2.378], "ωB97M-V_bond_orders": [0.3]}], "ωB97M-V_charges_e": {"Sn": 0.96, "Cl, on average": -0.56, "H₂O": 0.16}, "most_positive_proton": {"on": "O", "ωB97M-V_charge_e": 0.439, "B3LYP-D4_bond_length_Å": 0.974}, "ωB97M-V_levels_eV": {"highest filled": -9.339, "lowest empty": 0.443}, "ωB97M-V_dipole_D": 8.34, "ωB97M-V_SMD_solvation_energy_kJ_per_mol": -84.5, "CCSD_T1_diagnostic": 0.0131, "B3LYP-D4_zero_point_energy_kJ_per_mol": 68.2, "symmetry_number": 1, "searched": {"relaxations by the learned potential": 264, "constitutions ranked by DFT": 13, "forms that DFT began to relax": 7}, "other_forms": [{"form": "[SnCl₂(H₂O)₂]", "spin": "singlet", "shape": "seesaw", "donors": {"Cl": 2, "H₂O": 2}, "free_energy_above_it_with_no_outer_waters_kJ_per_mol": {"ωB97M-V": 2.6, "PBE0-D3(BJ)": 3.5, "r²SCAN-D4": 1.3, "LC-ωPBE-D3(BJ)": 5.4}}], "B3LYP-D4_harmonic_wavenumbers_cm⁻¹": "86 98 112 151 235 238 272 482 633 1589 3716 3794", "B3LYP-D4_atoms_Å": "Sn 0.000 0.000 0.000; Cl 2.253 -0.708 0.876; Cl -1.065 -2.255 0.310; O -0.733 0.466 2.213; H -0.393 1.303 2.574; H -0.545 -0.207 2.893", "forms_compared_with_outer_waters": {"about": "Each is from its own search, and as DFT left it. Their free energies are by ωB97M-V and B3LYP-D4's vibrations, since the learned potential's were in doubt here.", "forms": [{"form": "[SnCl₂(H₂O)]", "spin": "singlet", "shape": "trigonal pyramidal", "donors": {"Cl": 2, "H₂O": 1}, "free_energy_kJ_per_mol": 0}, {"form": "[SnCl₂(H₂O)₂]", "spin": "singlet", "shape": "seesaw", "donors": {"Cl": 2, "H₂O": 2}, "free_energy_kJ_per_mol": 15}]}, "its_clusters_with_outer_waters": [{"hydrogen_bonds_given_to_the_outer_waters": 2, "hydrogen_bonds_taken_from_them": 3, "ωB97M-V_charge_on_them_e": 0.08, "B3LYP-D4_bonds_to_the_centre_Å": {"Cl": [2.534, 2.589], "H₂O": [2.235]}, "ωB97M-V_chemical_potential_less_that_with_no_outer_waters_kJ_per_mol": 6.0}], "the_first_cluster's_B3LYP-D4_atoms_Å": "Sn 0.000 0.000 0.000; Cl 1.748 -0.966 1.647; Cl 0.177 -1.957 -1.600; O -1.715 -0.980 1.047; H -1.957 -0.552 1.920; H -1.854 -1.975 1.163; O 1.907 -3.896 3.167; H 1.679 -4.665 2.584; H 1.863 -3.115 2.586; O -4.046 -1.909 4.378; H -3.463 -1.173 4.086; H -3.472 -2.706 4.321; O -6.028 -2.236 2.548; H -6.281 -1.350 2.248; H -5.309 -2.084 3.219; O -0.480 -4.865 -0.183; H -1.152 -4.438 0.407; H -0.100 -4.109 -0.667; O -2.267 0.031 3.446; H -1.392 -0.127 3.895; H -2.449 0.979 3.526; O 1.317 -5.988 1.515; H 0.657 -5.608 0.876; H 0.849 -6.710 1.961; O -2.241 -3.523 1.381; H -2.242 -3.756 2.343; H -3.183 -3.618 1.080; O -4.835 -3.730 0.604; H -4.983 -3.306 -0.255; H -5.310 -3.157 1.261; O 0.100 -3.263 5.034; H 0.791 -3.571 4.381; H 0.401 -3.559 5.907; O 0.142 -0.583 4.478; H 0.111 -1.534 4.753; H 0.695 -0.585 3.673; O -2.295 -4.050 4.064; H -1.422 -3.833 4.482; H -2.511 -4.953 4.342; O 1.151 1.025 6.508; H 0.790 0.458 5.787; H 0.373 1.299 7.014"}], "run_times": ["a search by a learned potential (OrbMol-v2, with a cheap continuum), with single points by B3LYP-D4 in C-PCM water in PySCF, 3 runs (3 to 18 atoms): 18 to 179 s each on 8 vCPUs (AMD EPYC).", "relaxation of the likeliest forms by B3LYP-D4 in C-PCM water, in PySCF, 3 runs (12 to 18 atoms): 77 to 627 s each on 8 vCPUs (AMD EPYC, Intel Xeon).", "a search by a learned potential (OrbMol-v2, with a cheap continuum), with single points and forces by B3LYP-D4 in C-PCM water in PySCF, 2 runs (12 to 18 atoms): 82 to 141 s each on 8 vCPUs (Intel Xeon).", "relaxation of the likeliest forms by B3LYP-D4 in C-PCM water, in PySCF, 2 runs (3 to 9 atoms): 17 to 77 s each on 4 vCPUs (AMD EPYC, Intel Xeon).", "vibrations by B3LYP-D4 in C-PCM water, in PySCF, 4 runs (2 to 9 atoms): 5 to 177 s each on 4 vCPUs (AMD EPYC).", "def2-TZVPD single points in PySCF, in four functionals in SMD water, and in ωB97M-V also in C-PCM and a vacuum, 10 runs (2 to 18 atoms): 5 to 423 s each on 4 vCPUs (AMD EPYC, Intel Xeon).", "vibrations by B3LYP-D4 in C-PCM water, in PySCF, 2 runs (15 to 18 atoms): 185 to 306 s each on 16 vCPUs (AMD EPYC, Intel Xeon).", "a search of outer waters by a learned potential (OrbMol-v2, with a cheap continuum), 5 runs (42 to 54 atoms): 348 to 732 s each on 32 vCPUs (AMD EPYC, Intel Xeon).", "relaxation with outer waters by B3LYP-D4 in C-PCM water, in PySCF, 5 runs (42 to 54 atoms): 384 to 1,783 s each on 16 vCPUs (AMD EPYC, Intel Xeon).", "def2-TZVPD single points in PySCF, in three functionals in SMD water, 5 runs (42 to 54 atoms): 827 to 1,247 s each on 16 vCPUs (AMD EPYC, Intel Xeon).", "vibrations with outer waters by B3LYP-D4 in C-PCM water, in PySCF, 7 runs (42 to 51 atoms): 857 to 2,500 s each on 32 vCPUs (AMD EPYC, Intel Xeon).", "a search for forms with more bound waters by a learned potential (OrbMol-v2, with a cheap continuum), with single points by B3LYP-D4 in C-PCM water in PySCF (12 atoms): 32 s on 8 vCPUs (AMD EPYC).", "relaxation by B3LYP-D4 in C-PCM water, in PySCF (2 atoms): 17 s on 4 vCPUs (AMD EPYC)."]}